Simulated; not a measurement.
{"formula": "Bi2Te3", "space_group": "R-3m", "property": "the optical frequencies, with the atoms that move in each", "method": {"name": "lattice dynamics at Γ, starting from the crystal as relaxed in SCAN", "program": "VASP 6.6.1", "run_in": "SCAN", "as_run": ["VASP calculated the vibrations at Γ from displacements in SCAN, for the relaxed crystal."], "in_general": "The harmonic frequencies at the zone centre of the primitive cell are calculated in the ground state's own method and magnetic order, for a metal or an insulator. They leave out the longitudinal shift, anharmonicity and the rest of the zone, so they can't show that a crystal is stable. Against 15 or more crystals' measurements, r²SCAN's and HSE06's highest frequency was typically 2 or 3% off, more if soft. Our DFT code gives the force constants, or VASP the forces on displaced atoms, from which our own scripts take them. The scripts impose the crystal's symmetry and the acoustic sum rule, and find the modes."}, "notes": ["VASP calculated the vibrations at Γ from displacements in SCAN, for the relaxed crystal."], "structure": {"cell": {"a": 4.402, "c": 32.038}, "sites": [["Bi", "6c", 0, 0, 0.3969], ["Te", "3a", 0, 0, 0], ["Te", "6c", 0, 0, 0.2163]], "relaxed_in": "SCAN", "starting_structure": "a measured one from the Crystallography Open Database"}, "values": {"lowest_optical_vibration_at_Γ_in_cm⁻¹": 35, "highest_vibration_at_Γ_without_the_longitudinal_shift_in_cm⁻¹": 140}, "notes_on_the_results": {"notes": ["Optical vibrations at Γ in cm⁻¹, each with the element that has the largest share of its kinetic energy: 35 (×2, 73% Bi), 56 (54% Bi), 59 (×2, 56% Te), 100 (×2, 96% Te), 105 (×2, 73% Te), 109 (95% Te), 131 (57% Te), 140 (54% Te). In a polar crystal these are the transverse frequencies.", "Each element's frequency in cm⁻¹, if one of its atoms moved in every primitive cell, all in step, with the other atoms held, as a root mean square over sites and directions: Bi 71 and Te 90. The root mean square of all the frequencies at Γ, with the three acoustic ones as zero, is 83 cm⁻¹."]}, "run_times": {"this_calculation": ["VASP, SCAN forces in one displaced cell for Γ phonons, 12 runs (5 atoms): from 88 s (338 k-points) to 7.1 min (968 k-points) on 16 vCPUs, summing to 43 min."]}}